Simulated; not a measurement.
{"formula": "Li2CuO2F", "space_group": "C2/m", "property": "magnetic ground state among collinear orders", "method": {"name": "r²SCAN", "program": "dft", "known_error": "On insulators without a U in our tests, it told rightly whether a magnet has a net moment or is an antiferromagnet in 124 of 135, missed measured ordered moments by 0.4 μB on average, and gave an order to 9 of 22 that really have none. Its competing phases and elements may have used any of our builds. Put on one zero, their energies agreed within 0.13 meV per atom in nine of ten, but about one magnetic run in fifty ended in another state."}, "notes": ["In our tests on oxides and fluorides of Cu or Ag that is beyond divalent, the gap in r²SCAN was typically 45 to 65% narrower than HSE06's, which may itself be too wide."], "values": {"magnetic_order": "none", "kind_of_order_is_decided_in_this_method": true, "net_moment_μB_per_formula_unit": 0.0}, "structure": {"cell": {"a": 5.582, "b": 2.705, "c": 14.538, "beta": 100.76}, "sites": [["Li", "2a", 0, 0, 0], ["Li", "2d", 0, 0.5, 0.5], ["Li", "4i", 0.1743, 0, 0.8375], ["Cu", "4i", 0.343, 0, 0.6692], ["O", "4i", 0.1611, 0, 0.2465], ["O", "4i", 0.1537, 0, 0.4152], ["F", "4i", 0.3892, 0, 0.0793]], "relaxed_in": "r²SCAN", "starting_structure": "a calculated one, made by putting other elements into a structure from the Materials Project or the Crystallography Open Database and relaxing it with the learned potential PET-OMat"}, "ground_state": {"method": "r²SCAN", "program": "dft", "energy_above_hull_meV_per_atom": 33}, "notes_on_the_results": {"notes": ["No lower state came from starting with parallel or opposed spins."]}}